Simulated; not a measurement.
{"material": "amorphous Zr₇₁Ni₂₉", "family": "amorphous metals", "design": {"base": "Zr", "second": "Ni", "second_percent": 29, "third": null, "third_percent": 0, "fourth": null, "fourth_percent": 0}, "nominal_atomic_percent": {"Ni": 29.0, "Zr": 71.0}, "method": "One cell of this glass, which learned potentials quenched from the melt and DFT then relaxed. One cell's values scatter about the glass's. So fast a quench leaves more disorder than a real glass has, and the composition may really crystallise or unmix. VASP then calculated the cells in r²SCAN at one k-point, without spin. A cell counts as relaxed if no force is over 0.15 eV/Å. For the moduli, our DFT code relaxed the atoms of this cell further, to a tolerance of 0.01 eV/Å, in r²SCAN at one k-point, at VASP's volume and with spin treated as in VASP. Atoms moved by up to 0.17 Å, so the moduli are of a slightly different structure from the other values'. Our DFT code then relaxed the atoms again under each of six strains, at ±1%. A cell gives no moduli if an atom then moves by over 0.15 Å. One k-point is coarse for a metal, so a finer mesh could move the moduli either way. The moduli are Voigt's averages, an upper bound. Neighbours are counted within the mean of their solid-angle shells, and their means are over the atoms. The mean bond length averages each kind of bond's median. The formation energy is from the elements' crystals and molecules, whose runs had their own cutoff and k-meshes, with no correction.", "check_against_measurements": {"summary": "Against measurements on amorphous metals, this method's mean error, and its root-mean-square error in a change, were: density 3% high and 9% (31 cases); Young's modulus 9% low and 17% (58 cases, and 2 with no value). Over amorphous materials of all sorts, they were 1% high and 2% for 50 bond lengths, and 1% high and 13% for 53 coordination numbers. No formation energy or thermal conductivity was compared. Magnetisations were compared almost only for alloys rich in Fe, Co and Ni. The spins start parallel, so a dilute alloy can keep a moment here and really be no ferromagnet, as Co₄₅Y₅₅ did, with 0.12 T. Moduli for which DFT relaxed the atoms under strain, as here, weren't compared with measurements. In those that were, a learned potential proposed how the atoms shift, which relaxes them less fully, and so gives stiffer values. So this record's method is probably further below measured moduli, on average, than that comparison shows.", "properties": {"density": {"bar": "missed, with an error in a change of 9%, against a bar of 5.5% and 80% for predicting no change", "least_change_taken_as_resolved": "10%"}, "Young's modulus": {"bar": "unchecked", "least_change_taken_as_resolved": "22%"}}}, "atoms_in_the_cell": {"Ni": 29, "Zr": 71}, "density_g_per_cm3": 7.031, "youngs_modulus_gpa": 50.222, "mean_coordination": 12.38, "mean_bond_length_angstrom": 3.024, "formation_energy_ev_per_atom": -0.153, "bulk_modulus_gpa": 109.947, "shear_modulus_gpa": 17.636, "failures": [], "structure_from_the_learned_potential": {"cubic_cell_side_angstrom": 12.464, "positions_angstrom": {"Ni": [[1.967, 7.134, 6.762], [4.172, 7.941, 2.825], [3.369, 1.267, 11.497], [5.298, 3.892, 9.094], [0.376, 2.433, 1.269], [4.417, 3.918, 1.876], [2.972, 8.739, 0.783], [3.823, 0.449, 7.264], [0.408, 10.232, 4.229], [7.73, 6.497, 2.176], [4.714, 11.431, 11.107], [4.395, 12.273, 2.765], [9.143, 5.125, 6.485], [11.293, 7.964, 0.076], [8.824, 11.795, 0.906], [11.745, 8.049, 4.558], [0.386, 2.312, 4.962], [9.995, 0.092, 3.139], [3.661, 9.07, 7.919], [3.705, 5.56, 5.68], [6.741, 3.569, 5.498], [10.925, 0.894, 1.021], [5.738, 7.856, 8.505], [9.651, 4.759, 1.611], [7.733, 0.798, 9.252], [9.601, 2.497, 9.563], [3.312, 5.772, 10.84], [11.544, 5.554, 11.389], [3.695, 3.499, 4.296]], "Zr": [[2.848, 11.384, 0.446], [1.549, 4.315, 6.404], [6.969, 4.255, 1.17], [6.659, 0.629, 6.742], [9.917, 4.968, 9.321], [5.668, 6.997, 0.496], [0.734, 9.974, 11.371], [9.115, 7.43, 5.248], [2.973, 10.21, 3.375], [8.717, 11.304, 5.637], [2.749, 0.978, 4.749], [4.612, 3.805, 11.751], [5.315, 5.586, 3.67], [11.224, 7.802, 9.725], [6.923, 8.773, 10.71], [12.03, 11.345, 8.938], [8.469, 4.648, 3.896], [3.858, 8.698, 10.738], [11.102, 10.746, 0.964], [1.252, 1.096, 7.36], [10.148, 7.363, 2.369], [7.231, 11.689, 11.322], [6.546, 5.765, 10.042], [12.277, 5.554, 1.496], [10.044, 0.385, 11.012], [0.589, 12.412, 2.527], [8.979, 6.492, 11.991], [0.663, 0.69, 11.715], [2.585, 11.688, 9.484], [1.277, 7.122, 11.669], [1.319, 8.608, 8.769], [0.638, 8.765, 1.962], [6.523, 5.949, 6.634], [11.087, 2.676, 3.042], [8.522, 1.787, 1.718], [5.404, 10.77, 8.621], [7.609, 2.783, 11.082], [4.872, 11.19, 5.457], [3.766, 6.152, 8.305], [8.181, 9.251, 1.038], [8.695, 7.523, 8.346], [11.461, 5.266, 4.415], [9.87, 0.729, 7.682], [11.066, 9.565, 6.673], [4.224, 8.129, 5.582], [11.667, 12.464, 5.24], [8.608, 10.706, 8.654], [5.674, 1.04, 0.557], [2.982, 6.084, 1.445], [10.71, 3.259, 12.218], [5.766, 2.127, 3.622], [11.111, 3.307, 6.749], [11.727, 6.584, 6.968], [10.126, 10.05, 3.624], [9.808, 9.747, 11.058], [7.687, 3.279, 7.882], [0.721, 5.411, 9.27], [6.916, 9.103, 6.592], [1.855, 10.456, 6.368], [8.862, 1.87, 5.019], [1.533, 3.892, 12.059], [5.202, 1.317, 9.556], [7.113, 11.775, 3.055], [1.682, 6.976, 4.241], [1.572, 3.861, 3.186], [5.335, 10.036, 1.121], [12.134, 2.537, 9.546], [6.693, 8.567, 3.563], [2.671, 2.969, 9.353], [3.04, 1.79, 1.635], [4.498, 3.092, 6.719]]}}, "structure_relaxed_by_dft": {"cubic_cell_side_angstrom": 12.454, "positions_angstrom": {"Ni": [[2.041, 7.168, 6.78], [4.187, 7.721, 2.943], [3.402, 1.235, 11.422], [5.31, 3.878, 8.934], [0.371, 2.572, 1.226], [4.991, 3.776, 1.812], [2.922, 8.537, 1.03], [3.755, 0.47, 7.228], [0.342, 10.238, 4.153], [7.753, 6.582, 2.11], [4.618, 11.315, 11.053], [4.24, 12.281, 2.731], [9.065, 5.003, 6.448], [11.433, 7.989, 0.116], [8.859, 11.915, 0.85], [11.647, 8.098, 4.558], [12.329, 2.282, 5.17], [9.814, 0.115, 3.097], [3.703, 9.041, 7.873], [3.594, 5.595, 5.409], [6.859, 3.568, 5.43], [10.908, 0.991, 0.968], [5.843, 7.871, 8.439], [9.804, 4.948, 1.614], [7.774, 0.683, 9.072], [9.616, 2.451, 9.613], [3.31, 5.699, 10.787], [11.599, 5.592, 11.441], [3.719, 3.595, 3.985]], "Zr": [[2.85, 11.306, 0.518], [1.577, 4.394, 6.528], [7.28, 4.457, 0.682], [6.381, 0.74, 6.675], [9.822, 4.924, 9.393], [5.527, 6.854, 0.441], [0.697, 10.026, 11.405], [9.172, 7.304, 5.332], [3.029, 10.179, 3.393], [8.595, 11.53, 5.836], [2.731, 0.868, 4.795], [4.643, 3.743, 11.721], [5.519, 5.548, 3.643], [11.283, 7.891, 9.686], [6.863, 8.782, 10.691], [12.061, 11.323, 8.927], [8.443, 4.647, 3.717], [3.895, 8.682, 10.701], [11.068, 10.821, 1.162], [1.106, 1.119, 7.29], [10.152, 7.483, 2.355], [7.123, 11.633, 11.358], [6.581, 5.662, 10.101], [12.357, 5.537, 1.585], [10.102, 0.272, 11.003], [0.71, 0.089, 2.47], [9.088, 6.667, 11.838], [0.796, 0.721, 11.736], [2.579, 11.678, 9.412], [1.465, 7.12, 11.786], [1.386, 8.61, 8.819], [0.625, 8.839, 1.99], [6.554, 5.935, 6.658], [10.968, 2.706, 2.893], [8.345, 1.848, 1.712], [5.429, 10.738, 8.528], [7.548, 2.529, 10.982], [4.836, 11.092, 5.43], [3.816, 6.133, 8.304], [8.091, 9.335, 1.049], [8.668, 7.489, 8.502], [11.347, 5.228, 4.44], [10.136, 0.847, 7.701], [10.949, 9.641, 6.686], [4.285, 8.083, 5.552], [11.616, 12.326, 5.124], [8.597, 10.722, 8.776], [5.575, 0.957, 0.551], [3.044, 5.668, 1.758], [10.514, 3.359, 12.211], [5.695, 2.012, 3.7], [11.118, 3.572, 6.983], [11.858, 6.717, 6.949], [9.872, 10.085, 3.746], [9.824, 9.702, 11.176], [7.632, 3.224, 7.876], [0.709, 5.428, 9.301], [7.02, 9.111, 6.52], [1.822, 10.336, 6.306], [9.051, 1.979, 5.053], [1.518, 3.946, 11.977], [5.175, 1.256, 9.45], [6.984, 11.704, 3.012], [1.552, 6.987, 4.283], [1.358, 3.573, 3.57], [5.253, 9.805, 1.058], [12.185, 2.545, 9.658], [6.766, 8.534, 3.575], [2.699, 2.961, 9.289], [3.042, 1.934, 1.639], [4.456, 3.242, 6.539]]}}, "run_times": ["tight r²SCAN relaxation in our DFT code, 6 runs (100 atoms): 61 to 378 s each on 16 vCPUs (AMD EPYC, Intel Xeon).", "r²SCAN relaxations in our DFT code at a strain of each sign, 26 runs (100 atoms): 85 to 195 s each on 16 vCPUs (AMD EPYC, Intel Xeon)."]}